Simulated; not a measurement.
{"formula": "SrIr2Si2", "space_group": "I4/mmm", "property": "relaxed structure and formation energy", "method": {"name": "r²SCAN", "program": "our DFT code", "known_error": "On alloys and other crystals with few anions or none in our tests, it missed measured formation enthalpies by 0.05 eV per atom and volumes by 1.5% on average. Its competing phases and elements may have used any of our builds. Put on one zero, their energies agreed within 0.13 meV per atom in nine of ten, but about one magnetic run in fifty ended in another state."}, "notes": ["A learned potential took the relaxation's first steps, and DFT finished it. No distortion of lower symmetry was looked for, except any that an order of spins or orbitals brings, so the crystal may be unstable against one.", "In our tests the cohesive energies of 22 transition metals missed by 0.4 eV per atom on average, and a compound carries its elements' errors in proportion.", "The states at the Fermi level are averaged over about 0.1 eV.", "The formation energy is relative to fcc Sr (ferromagnetic in r²SCAN, unlike the real metal; the moments lower that metal by about 8 meV per Sr atom), fcc Ir and diamond Si."], "structure": {"cell": {"a": 4.129, "c": 10.456}, "sites": [["Sr", "2a", 0, 0, 0], ["Ir", "4d", 0, 0.5, 0.25], ["Si", "4e", 0, 0, 0.3665]], "relaxed_in": "r²SCAN", "before_relaxation": {"source": "a calculated one, made by putting other elements into a structure from the Materials Project or the Crystallography Open Database and relaxing it with the learned potential PET-OMat", "space_group": "I4/mmm", "cell": {"a": 4.147, "c": 10.52}, "sites": [["Sr", "2a", 0, 0, 0], ["Ir", "4d", 0, 0.5, 0.25], ["Si", "4e", 0, 0, 0.3675]]}}, "values": {"formation_energy_eV_per_atom": -0.959, "energy_above_hull_meV_per_atom": 9, "cohesive_energy_eV_per_atom": 6.03, "band_gap_eV": 0.0, "states_at_fermi_level_per_eV_per_atom": 0.24, "unenhanced_sommerfeld_coefficient_mJ_per_K2_per_mol_of_atoms": 0.57, "density_g_per_cm3": 9.84, "volume_Å3_per_atom": 17.83, "magnetic_order": "none", "formation_energy_with_spin_orbit_eV_per_atom": -0.938, "band_gap_with_spin_orbit_eV": 0.0, "states_at_fermi_level_with_spin_orbit_per_eV_per_atom": 0.24, "dimensions_of_bonding": 3, "is_polar": false, "nearest_neighbours_Å": {"Ir–Si": 2.4, "Sr–Si": 3.24}, "neighbours": {"Sr": "8 Si at 3.24 Å and 8 Ir at 3.33 Å [2 more Si at 3.83 Å]", "Ir": "4 Si at 2.40 Å, 4 Ir at 2.92 Å and 4 Sr at 3.33 Å", "Si": "4 Ir at 2.40 Å, 1 Si at 2.79 Å and 4 Sr at 3.24 Å [1 more Sr at 3.83 Å]"}, "lowest_mixture_of_other_formulas": [{"formula": "Sr3Ir4Si4", "space_group": "I-43m", "share_of_atoms": 0.579, "formation_energy_eV_per_atom": -0.872, "structure_is_by_analogy": true}, {"formula": "Sr2Ir5Si4", "space_group": "Fmmm", "share_of_atoms": 0.232, "formation_energy_eV_per_atom": -0.846, "structure_is_from": "Alexandria"}, {"formula": "Ir4Si5", "space_group": "P2_1/m", "share_of_atoms": 0.19, "formation_energy_eV_per_atom": -0.716, "structure_is_from": "the Materials Project"}], "energy_above_that_mixture_meV_per_atom": -122}, "notes_on_the_results": {"notes": ["The values with spin–orbit coupling rest on a further run, with no atom moved. All the others leave it out. In our tests on six compounds, our DFT code and VASP differed by 0.01 eV per atom on average in the coupling's effect on the formation energy. The coupling's change in the states at the Fermi level is only rough, above all near a band's edge, since its tetrahedra aren't corrected for the bands' curvature.", "The hull is built from a list of measured and predicted phases of these elements, in the same method. Most of those were relaxed by a learned potential and then loosely by DFT, which in a few left the potential's cell as it was. Where a further search of such a phase's structure and magnetic order ended lower and lowers the hull, that result counts.", "The crystal lies 9 meV per atom above another structure of this formula, one built by analogy with a form of BaIr₂Si₂, in space group P2_1/c. That structure has a formation energy of −0.967 eV per atom and 19.8 Å³ per atom, and is listed with 20 atoms in its primitive cell. On its own mesh of k-points, that structure's gap is zero in r²SCAN.", "The relaxed crystal is itself among the listed phases, one built by analogy with a form of SrIr₂Ge₂.", "No lower state came from starting with parallel spins."]}, "run_times": {"relaxation_and_ground_state": ["The learned potential PET-MAD, first guess at the structure, which DFT may not use (5 atoms): 15 s on 4 vCPUs (Intel Xeon).", "Our DFT code, r²SCAN single point, 5 runs (5 atoms): from 5 s (400 k-points, light settings) to 8 s (400 k-points, spin-polarised, light settings) on 4 vCPUs, summing to 35 s.", "Our DFT code, r²SCAN relaxation (5 atoms, 400 k-points, 6 steps): 9 s on 4 vCPUs (Intel Xeon 6975P-C).", "Our DFT code, r²SCAN single point with band energies (5 atoms, 512 k-points, bands at 210 k-points): 19 s on 4 vCPUs (Intel Xeon Platinum 8259CL).", "Our DFT code, r²SCAN single point with density of states (5 atoms, 243 k-points, 1,944-point k-mesh for the density of states): 5 s on 4 vCPUs (AMD EPYC 9R45).", "Our DFT code, r²SCAN+SOC single point with density of states (5 atoms, 243 k-points, 1,944-point k-mesh for the density of states): 24 s on 4 vCPUs (Intel Xeon 6975P-C).", "Together these used 7.1 vCPU-minutes."]}}